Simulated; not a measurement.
{"series": "Selective deposition: a molecule's loss from a layer of each inhibitor on bare Pt(111), by heat", "what_changes": "the inhibitor", "about": "These values are gathered from the members' own records, and the series may have further members that aren't given here. A pair of members is compared in the methods that have both. The methods disagree on it if two put it in opposite orders, each by more than any stated margin, and it's otherwise too close to tell if one is within that margin. Signs are counted likewise. A percentage is null where the mean size is within the margin. Agreement between methods doesn't show that they're right.", "quantities": [{"quantity": "the energy of the fastest reaction's top, from the reactants, in eV", "methods_and_checks": ["Each member is the first loss from one small, full layer, of a molecule from its better-held half (or of the nearest pairs, for a disulfide). A molecule's going back as it came is left out of the losses by heat. Which sorts were searched depends on what lies near those molecules, such as a proton of the face's, so a difference between members may be their packings' doing. A lower path, or another reaction altogether, may exist. Plane-wave PAW DFT on slabs in the DFT code. Learned potentials proposed the structures, r²SCAN+rVV10 converged them, and any other method is a single point on those. Energies have no zero-point terms. The fastest of the searched reactions is taken for each member, by transition-state theory at 250 °C and 10 Pa, so its sort can change along the series. No rate can exceed the gas's collisions with a site. A star marks what is bound to the surface, and an amorphous face is one small patch, whose sites may not be typical. A product can fall back until its by-product leaves, or until a further step uses it up, which is assumed to take a second. An H atom that splits off an arriving molecule on a metal is assumed not to return. This method's transition states missed our check against measurements: r²SCAN+rVV10 put 18 of 19, mostly of small molecules on silicon and metals, lower against the gas than experiments do, and was off by 0.38 eV on average (76% of their mean size, or 3.7 decades in a rate at 250 °C), and rev-vdW-DF2 by 0.30 eV (59%). A second check judged r²SCAN+rVV10's mean errors by pass marks that we fixed beforehand. Its measurements are mostly of small molecules, and its desorptions mostly of weakly bound ones, near 200 K. The 55 free-energy barriers to desorption from metals were 22% off, mostly too high, which passes, but is no better than guessing one value for all (rev-vdW-DF2 was 30% off, mostly too low, and misses). Without Au and Ag r²SCAN+rVV10's error is 32%, which would miss. The 31 on bare oxides and graphite were 18% off, which passes (rev-vdW-DF2 was 29% off, and misses). The 20 prefactors of desorption were 1.5 decades off, mostly too high, which only just passes, but is no better than guessing one value for all. The 16 free-energy barriers to a first reaction on metals were 26% off, mostly too low, which misses (rev-vdW-DF2 was 26% off, mostly too low, and misses). The 14 free-energy barriers to a layer's decomposition on metals were 51% off, mostly too high, which misses, and is no better than guessing one value for all (rev-vdW-DF2 was 50% off, and misses). The worst was four times too high, in a perfect layer that left its fragments no free site, and 3 more layers gave no value. The 10 chances that a precursor reacts at a collision were 4.2 decades off, too high in 8, which misses, and is no better than guessing one value for all (rev-vdW-DF2 was 4.0 decades off, too high in 8, and misses). About half of those references are our estimates from the dose that saturates a face, whereas the calculation is for its best site. The 12 chances that H₂ or CH₄ reacts at a collision with a metal were 1.6 decades off, too high in 12, which passes (rev-vdW-DF2 was 1.0 decades off, too high in 10, and passes). The 43 full layers' densities were 27% off, which misses. On metals the outcome was right for 42 of 43 molecules that react on heating, and 18 of 27 that leave whole, which misses. Another 5 of its slowest cases hadn't ended. No rate was checked for a precursor of Mo, Ru or Hf, on a native oxide, or for any precursor on a layer. These are calculated steps on ideal slabs, and no forecast of whether or where a film grows, even where the methods agree. A rule that we built on such steps called 22 of 50 published cases of selective deposition rightly (44%), where always saying “no selectivity” gets 25."], "members": [{"member": "AcOH [acetic acid]", "note": "C₂H₃O₂* → CH₃* + CO₂. A stretch of its way has no located saddle, and a higher one may lie there. Its cell is the wider one. In C₂H₃O₂* → C₂H₂O + HO* nothing was followed to the gas. Its products lie where the path ended, which may be far above their lowest places. So the molecule may decompose nearly as fast as it crosses that top. An acid's layer on a metal may also decompose by C–H scission, which wasn't searched, and so may go far sooner than this.", "r²SCAN+rVV10": 2.53, "rev-vdW-DF2": 2.45, "optB88-vdW": 2.51}, {"member": "BuPO₃H₂ [butylphosphonic acid]", "note": "C₄H₁₀O₃P* → C₄H₉O₃P + H*. In r²SCAN+rVV10 its products lie 2.33 eV above that top, which can matter more to its rate. Its cell is the wider one. An acid's layer on a metal may also decompose by P–O or C–H scission, which wasn't searched, and so may go far sooner than this.", "r²SCAN+rVV10": 0.86, "rev-vdW-DF2": 0.85, "optB88-vdW": 0.89}, {"member": "BuSH [butanethiol]", "note": "C₄H₉S* → C₄H₉* + S*. Its cell is the wider one. The layer is crowded, in that its weakest molecule gains 1.0 eV less than a lone one in r²SCAN+rVV10. Any one molecule's loss can relieve that, so a fast loss may only thin the layer. In C₄H₉S* → C₄H₉* + S* nothing was followed to the gas. Its products lie where the path ended, which may be far above their lowest places. So the molecule may decompose nearly as fast as it crosses that top.", "r²SCAN+rVV10": 0.74, "rev-vdW-DF2": 0.71, "optB88-vdW": 0.76}, {"member": "EtOH [ethanol]", "note": "C₂H₅O* → C₂H₄O + H*. In r²SCAN+rVV10 its products lie 0.47 eV above that top, which can matter more to its rate. Its cell is the wider one. The layer is crowded, in that its weakest molecule gains up to 0.3 eV less than a lone one in r²SCAN+rVV10. Any one molecule's loss can relieve that, so a fast loss may only thin the layer.", "r²SCAN+rVV10": 1.02, "rev-vdW-DF2": 0.94, "optB88-vdW": 0.95}, {"member": "Si(nPr)(OMe)₃ [trimethoxy(propyl)silane]", "note": "C₆H₁₅O₃Si* → C₆H₁₄O₃Si + H*. In r²SCAN+rVV10 its products lie 1.23 eV above that top, which can matter more to its rate. Its cell is the wider one. The layer is crowded, in that its weakest molecule gains 0.3 eV less than a lone one in r²SCAN+rVV10. Any one molecule's loss can relieve that, so a fast loss may only thin the layer.", "r²SCAN+rVV10": 0.82, "rev-vdW-DF2": 0.78, "optB88-vdW": 0.79}, {"member": "SiMe₂(NMe₂)₂ [bis(dimethylamino)dimethylsilane]", "note": "C₆H₁₇N₂Si* → CH₂* + C₅H₁₅N₂Si*. Its cell is the wider one. In C₆H₁₇N₂Si* → CH₂* + C₅H₁₅N₂Si* nothing was followed to the gas. Its products lie where the path ended, which may be far above their lowest places. So the molecule may decompose nearly as fast as it crosses that top. Only the scission of one of each molecule's Si–C bonds was searched. Its other bonds may part far sooner.", "r²SCAN+rVV10": 1.24, "rev-vdW-DF2": 1.19, "optB88-vdW": 1.29}, {"member": "SiMe₃(NMe₂) [(dimethylamino)trimethylsilane]", "note": "C₅H₁₄NSi* → CH₂* + C₄H₁₂NSi*. Its cell is the wider one. In C₅H₁₄NSi* → CH₂* + C₄H₁₂NSi* nothing was followed to the gas. Its products lie where the path ended, which may be far above their lowest places. So the molecule may decompose nearly as fast as it crosses that top. Only the scission of one of each molecule's Si–C bonds was searched. Its other bonds may part far sooner.", "r²SCAN+rVV10": 0.72, "rev-vdW-DF2": 0.7, "optB88-vdW": 0.8}, {"member": "butanal", "note": "C₄H₇O* → C₄H₆O + H*. In r²SCAN+rVV10 its products lie 1.18 eV above that top, which can matter more to its rate. Its cell is the wider one. The layer is crowded, in that its weakest molecule gains 0.7 eV less than a lone one in r²SCAN+rVV10. Any one molecule's loss can relieve that, so a fast loss may only thin the layer. In C₄H₇O* → C₃H₇* + CO* nothing was followed to the gas. Its products lie where the path ended, which may be far above their lowest places. So the molecule may decompose nearly as fast as it crosses that top.", "r²SCAN+rVV10": 1.03, "rev-vdW-DF2": 1.04, "optB88-vdW": 1.14}], "agreement": {"margin": 0.03, "all methods": {"on_each_member's_sign": {"agree": 8, "disagree": 0}, "on_each_pair's_order": {"agree": 24, "disagree": 0, "too_close_to_tell": 4}}, "rev-vdW-DF2 against r²SCAN+rVV10": {"on_each_member's_sign": {"agree": 8, "disagree": 0}, "on_each_pair's_order": {"agree": 26, "disagree": 0, "too_close_to_tell": 2}, "mean_difference": -0.0375, "mean_absolute_difference_as_percent_of_the_mean_size": 3.6, "mean_absolute_difference_in_changes_between_members_as_percent_of_their_mean_size": 6.8}, "optB88-vdW against r²SCAN+rVV10": {"on_each_member's_sign": {"agree": 8, "disagree": 0}, "on_each_pair's_order": {"agree": 24, "disagree": 0, "too_close_to_tell": 4}, "mean_difference": 0.0213, "mean_absolute_difference_as_percent_of_the_mean_size": 4.6, "mean_absolute_difference_in_changes_between_members_as_percent_of_their_mean_size": 12.7}}}, {"quantity": "the fastest reaction's effective free-energy barrier G at 250 °C, in eV, such that its rate for a site is (kT/h) exp(−G/kT)", "methods_and_checks": ["Each member is the first loss from one small, full layer, of a molecule from its better-held half (or of the nearest pairs, for a disulfide). A molecule's going back as it came is left out of the losses by heat. Which sorts were searched depends on what lies near those molecules, such as a proton of the face's, so a difference between members may be their packings' doing. A lower path, or another reaction altogether, may exist. Plane-wave PAW DFT on slabs in the DFT code. Learned potentials proposed the structures, r²SCAN+rVV10 converged them, and any other method is a single point on those. Energies have no zero-point terms. The fastest of the searched reactions is taken for each member, by transition-state theory at 250 °C and 10 Pa, so its sort can change along the series. No rate can exceed the gas's collisions with a site. A star marks what is bound to the surface, and an amorphous face is one small patch, whose sites may not be typical. A product can fall back until its by-product leaves, or until a further step uses it up, which is assumed to take a second. An H atom that splits off an arriving molecule on a metal is assumed not to return. This method's transition states missed our check against measurements: r²SCAN+rVV10 put 18 of 19, mostly of small molecules on silicon and metals, lower against the gas than experiments do, and was off by 0.38 eV on average (76% of their mean size, or 3.7 decades in a rate at 250 °C), and rev-vdW-DF2 by 0.30 eV (59%). A second check judged r²SCAN+rVV10's mean errors by pass marks that we fixed beforehand. Its measurements are mostly of small molecules, and its desorptions mostly of weakly bound ones, near 200 K. The 55 free-energy barriers to desorption from metals were 22% off, mostly too high, which passes, but is no better than guessing one value for all (rev-vdW-DF2 was 30% off, mostly too low, and misses). Without Au and Ag r²SCAN+rVV10's error is 32%, which would miss. The 31 on bare oxides and graphite were 18% off, which passes (rev-vdW-DF2 was 29% off, and misses). The 20 prefactors of desorption were 1.5 decades off, mostly too high, which only just passes, but is no better than guessing one value for all. The 16 free-energy barriers to a first reaction on metals were 26% off, mostly too low, which misses (rev-vdW-DF2 was 26% off, mostly too low, and misses). The 14 free-energy barriers to a layer's decomposition on metals were 51% off, mostly too high, which misses, and is no better than guessing one value for all (rev-vdW-DF2 was 50% off, and misses). The worst was four times too high, in a perfect layer that left its fragments no free site, and 3 more layers gave no value. The 10 chances that a precursor reacts at a collision were 4.2 decades off, too high in 8, which misses, and is no better than guessing one value for all (rev-vdW-DF2 was 4.0 decades off, too high in 8, and misses). About half of those references are our estimates from the dose that saturates a face, whereas the calculation is for its best site. The 12 chances that H₂ or CH₄ reacts at a collision with a metal were 1.6 decades off, too high in 12, which passes (rev-vdW-DF2 was 1.0 decades off, too high in 10, and passes). The 43 full layers' densities were 27% off, which misses. On metals the outcome was right for 42 of 43 molecules that react on heating, and 18 of 27 that leave whole, which misses. Another 5 of its slowest cases hadn't ended. No rate was checked for a precursor of Mo, Ru or Hf, on a native oxide, or for any precursor on a layer. These are calculated steps on ideal slabs, and no forecast of whether or where a film grows, even where the methods agree. A rule that we built on such steps called 22 of 50 published cases of selective deposition rightly (44%), where always saying “no selectivity” gets 25."], "members": [{"member": "AcOH [acetic acid]", "note": "C₂H₃O₂* → CH₃* + CO₂. A stretch of its way has no located saddle, and a higher one may lie there. In r²SCAN+rVV10 that rate is 10^-10.2 s⁻¹. Its cell is the wider one. In C₂H₃O₂* → C₂H₂O + HO* nothing was followed to the gas. Its products lie where the path ended, which may be far above their lowest places. So the molecule may decompose nearly as fast as it crosses that top. An acid's layer on a metal may also decompose by C–H scission, which wasn't searched, and so may go far sooner than this.", "r²SCAN+rVV10": 2.41, "rev-vdW-DF2": 2.33, "optB88-vdW": 2.39}, {"member": "BuPO₃H₂ [butylphosphonic acid]", "note": "C₄H₁₀O₃P* → C₄H₉O₃P + H*. In r²SCAN+rVV10 its products lie 2.33 eV above that top, which can matter more to its rate. In r²SCAN+rVV10 that rate is 10^-7.7 s⁻¹. Its cell is the wider one. An acid's layer on a metal may also decompose by P–O or C–H scission, which wasn't searched, and so may go far sooner than this.", "r²SCAN+rVV10": 2.16, "rev-vdW-DF2": 1.88, "optB88-vdW": 2.2}, {"member": "BuSH [butanethiol]", "note": "C₄H₉S* → C₄H₉* + S*. No value is given, since a reaction is crossed far faster than any lasts, so that the rate would rest on what happens next. Its cell is the wider one. The layer is crowded, in that its weakest molecule gains 1.0 eV less than a lone one in r²SCAN+rVV10. Any one molecule's loss can relieve that, so a fast loss may only thin the layer. In C₄H₉S* → C₄H₉* + S* nothing was followed to the gas. Its products lie where the path ended, which may be far above their lowest places. So the molecule may decompose nearly as fast as it crosses that top."}, {"member": "EtOH [ethanol]", "note": "C₂H₅O* → C₂H₄O + H*. In r²SCAN+rVV10 its products lie 0.47 eV above that top, which can matter more to its rate. In r²SCAN+rVV10 that rate is 10^4.5 s⁻¹. Its cell is the wider one. The layer is crowded, in that its weakest molecule gains up to 0.3 eV less than a lone one in r²SCAN+rVV10. Any one molecule's loss can relieve that, so a fast loss may only thin the layer.", "r²SCAN+rVV10": 0.89, "rev-vdW-DF2": 0.76, "optB88-vdW": 0.81}, {"member": "Si(nPr)(OMe)₃ [trimethoxy(propyl)silane]", "note": "C₆H₁₅O₃Si* → C₆H₁₄O₃Si + H*. In r²SCAN+rVV10 its products lie 1.23 eV above that top, which can matter more to its rate. In r²SCAN+rVV10 that rate is 10^2.7 s⁻¹. Its cell is the wider one. The layer is crowded, in that its weakest molecule gains 0.3 eV less than a lone one in r²SCAN+rVV10. Any one molecule's loss can relieve that, so a fast loss may only thin the layer.", "r²SCAN+rVV10": 1.07, "rev-vdW-DF2": 0.71, "optB88-vdW": 0.99}, {"member": "SiMe₂(NMe₂)₂ [bis(dimethylamino)dimethylsilane]", "note": "C₆H₁₇N₂Si* → CH₂* + C₅H₁₅N₂Si*. In r²SCAN+rVV10 that rate is 10^1.0 s⁻¹. By r²SCAN+rVV10 at 250 °C its product mostly falls back, so its rate rests on the assumed further step, and would be higher if that is quicker, as when its parts move apart on the metal or one of them desorbs. Its cell is the wider one. In C₆H₁₇N₂Si* → CH₂* + C₅H₁₅N₂Si* nothing was followed to the gas. Its products lie where the path ended, which may be far above their lowest places. So the molecule may decompose nearly as fast as it crosses that top. Only the scission of one of each molecule's Si–C bonds was searched. Its other bonds may part far sooner.", "r²SCAN+rVV10": 1.25, "rev-vdW-DF2": 1.3, "optB88-vdW": 1.39}, {"member": "SiMe₃(NMe₂) [(dimethylamino)trimethylsilane]", "note": "C₅H₁₄NSi* → CH₂* + C₄H₁₂NSi*. No value is given, since a reaction is crossed far faster than any lasts, so that the rate would rest on what happens next. Its cell is the wider one. In C₅H₁₄NSi* → CH₂* + C₄H₁₂NSi* nothing was followed to the gas. Its products lie where the path ended, which may be far above their lowest places. So the molecule may decompose nearly as fast as it crosses that top. Only the scission of one of each molecule's Si–C bonds was searched. Its other bonds may part far sooner."}, {"member": "butanal", "note": "C₄H₇O* → C₄H₆O + H*. In r²SCAN+rVV10 its products lie 1.18 eV above that top, which can matter more to its rate. In r²SCAN+rVV10 that rate is 10^-0.2 s⁻¹. Its cell is the wider one. The layer is crowded, in that its weakest molecule gains 0.7 eV less than a lone one in r²SCAN+rVV10. Any one molecule's loss can relieve that, so a fast loss may only thin the layer. In C₄H₇O* → C₃H₇* + CO* nothing was followed to the gas. Its products lie where the path ended, which may be far above their lowest places. So the molecule may decompose nearly as fast as it crosses that top.", "r²SCAN+rVV10": 1.37, "rev-vdW-DF2": 1.08, "optB88-vdW": 1.24}], "agreement": {"margin": 0.05, "all methods": {"on_each_member's_sign": {"agree": 6, "disagree": 0}, "on_each_pair's_order": {"agree": 13, "disagree": 1, "too_close_to_tell": 1}}, "rev-vdW-DF2 against r²SCAN+rVV10": {"on_each_member's_sign": {"agree": 6, "disagree": 0}, "on_each_pair's_order": {"agree": 13, "disagree": 1, "too_close_to_tell": 1}, "mean_difference": -0.182, "mean_absolute_difference_as_percent_of_the_mean_size": 13.0, "mean_absolute_difference_in_changes_between_members_as_percent_of_their_mean_size": 25.8}, "optB88-vdW against r²SCAN+rVV10": {"on_each_member's_sign": {"agree": 6, "disagree": 0}, "on_each_pair's_order": {"agree": 14, "disagree": 1}, "mean_difference": -0.0217, "mean_absolute_difference_as_percent_of_the_mean_size": 5.4, "mean_absolute_difference_in_changes_between_members_as_percent_of_their_mean_size": 16.1}}}]}